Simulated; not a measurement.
{"formula": "MgTi3S6", "space_group": "P-3m1", "property": "magnetic ground state among collinear orders", "method": {"name": "r²SCAN+rVV10", "program": "dft", "known_error": "On metals with no moment on V to Ni or in an f shell in our tests, it told rightly whether a magnet has a net moment or is an antiferromagnet in 4 of 7, gave moments to 7 of 18 that have no magnetic order, and made weak magnets' moments several times too large. Its competing phases and elements may have used any of our builds. Put on one zero, their energies agreed within 0.13 meV per atom in nine of ten, but about one magnetic run in fifty ended in another state."}, "notes": ["The moments are spins alone, and a site's is that within a sphere whose radius is about 0.4 of its atom's shortest bond.", "A label such as Ti2 counts that element's sites, in the structure's order.", "The polarisation is averaged over about 0.1 eV.", "Without a U, r²SCAN+rVV10 can turn an insulating sulfide or selenide with moments into a metal, as r²SCAN did GaV₄S₈ in our tests, though most such metals had no gap in HSE06 either.", "r²SCAN+rVV10 can give a metal moments that are too large, or that the real one lacks, and can choose the wrong order."], "caution": "Some of these results are doubtful; see the notes after them.", "structure": {"cell": {"a": 3.482, "c": 17.579}, "sites": [["Mg", "1a", 0, 0, 0], ["Ti", "1b", 0, 0, 0.5], ["Ti", "2c", 0, 0, 0.182], ["S", "2d", "1/3", "2/3", 0.0886], ["S", "2d", "1/3", "2/3", 0.4215], ["S", "2d", "1/3", "2/3", 0.7454]], "relaxed_in": "r²SCAN+rVV10", "starting_structure": "a calculated one from the Materials Project"}, "values": {"magnetic_order": "ferromagnetic", "kind_of_order_is_decided_in_this_method": false, "net_moment_μB_per_formula_unit": 1.93, "magnetisation_T": 0.12, "site_moments_μB": {"Ti2": 0.68}, "spin_polarisation_at_fermi_level_percent": 62, "list_of_orders": [{"order": "parallel spins", "energy_meV_per_magnetic_atom": 0}, {"order": "spins opposed in none of the Ti2–Ti2 pairs at 3.48 Å, none at 6.40 Å and all at 11.18 Å", "energy_meV_per_magnetic_atom": 0.3}, {"order": "spins opposed in none of the Ti2–Ti2 pairs at 3.48 Å, all at 6.40 Å and none at 11.18 Å", "energy_meV_per_magnetic_atom": 2.7}, {"order": "spins opposed in none of the Ti2–Ti2 pairs at 3.48 Å, all at 6.40 Å and all at 11.18 Å", "energy_meV_per_magnetic_atom": 2.7}]}, "ground_state": {"method": "r²SCAN+rVV10", "program": "dft", "energy_above_hull_meV_per_atom": 99}, "notes_on_the_results": {"notes": ["By their coarse meshes of k-points, the list's energies can be several meV off.", "The crystal's relaxation began in space group P3m1 with 10 atoms in the primitive cell, and ended within 0.03 Å of the higher symmetry of space group P-3m1.", "Learned potentials relaxed some other structures of this formula and put them higher, and DFT didn't calculate them, so one may still be lower.", "The magnetic order is undecided, since the lowest states are too close to rank with confidence. One of them has opposed spins and no net moment, and the values are for another.", "This is the lowest state found from 16 collinear starts. The list's distances and energies, per magnetic atom, are from rougher runs with fewer k-points, on the structure relaxed from parallel spins. With the two compared states relaxed and with the full k-points, the best other state lies within 0.1 meV per magnetic atom of it. The list leaves out further states, from +33 up. The atoms that count as magnetic here are 2/3 of the Ti.", "It isn't a half-metal: the minority spin has a gap of 0.52 eV, but the Fermi level lies 0.06 eV above it."]}}